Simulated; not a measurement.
{"formula": "MgO2", "space_group": "Pa-3", "property": "lattice thermal conductivity", "of": {"temperature_K": 300}, "method": {"name": "the phonons' Boltzmann equation with three-phonon, four-phonon and isotope scattering, and wave-like tunnelling between branches, on forces from r²SCAN", "program": "The DFT code, phono3py 4.13 and FourPhonon 1.3, with our own scripts for the force constants", "known_error": "In our test of r²SCAN near 300 K on 44 crystals that are bonded in three dimensions, it lay typically 13% above single crystals' measured values and 50% above polycrystals', and one in ten was off by a factor of 2."}, "notes": ["The conductivity is a mean over directions, for the perfect lattice as it is at 0 K, whether or not that survives to this temperature.", "The force constants were fitted to the forces in 62 randomly displaced supercells, with Born charges found by perturbation theory with r²SCAN.", "The strongest bonds set the cubic forces' share, which says little of a loosely held atom.", "The carriers' medians are weighted by the heat that each mode carries, and that of the free path needn't be the product of the other two. These medians follow whichever modes still carry the heat, so more scattering can raise them.", "Branches are counted from the lowest at each wavevector.", "The phonons' mesh has 729 wavevectors, and a listed mode's share of the heat is that of all its equivalent wavevectors together. The modes nearest Γ also stand for the longer waves that the mesh misses, so their shares, and those of the lowest frequencies, depend on the mesh.", "Tunnelling between branches is in the conductivity, and is left out of the shares of the heat and of the medians. Tunnelling isn't calculated again for any figure in grains, with one isotope or without four-phonon scattering.", "The grains' walls are taken to scatter every phonon.", "Wavevectors q are in the reciprocal axes of the conventional cell.", "The remaining notes are on the crystal's structure and ground state.", "The gap in r²SCAN is typically 20 to 30% too narrow, by our tests."], "structure": {"cell": {"a": 4.834}, "sites": [["Mg", "4a", 0, 0, 0], ["O", "8c", 0.4112, 0.4112, 0.4112]], "relaxed_in": "r²SCAN", "starting_structure": "a calculated one from the Materials Project"}, "values": {"conductivity_W_per_m_K": 39, "isotopically_pure_conductivity_W_per_m_K": 42, "conductivity_in_100_nm_grains_W_per_m_K": 25, "lattice_thermal_diffusivity_mm2_per_s": 13, "isochoric_heat_capacity_MJ_per_m3_K": 3.14, "heat_carriers": {"median_free_path_nm": 35, "median_speed_km_per_s": 4.6, "median_lifetime_ps": 8.5, "percent_of_heat_capacity_that_carries_half_the_heat": 3.2}, "frequency_below_which_heat_is_carried_cm-1": {"50%": 168, "90%": 345}, "percent_of_heat_by_frequency_cm-1": {"0 to 50": 7, "50 to 100": 19, "100 to 150": 16, "150 to 200": 19, "200 to 250": 11, "250 to 300": 11, "300 to 350": 8, "350 to 400": 6, "over 400": 4}, "percent_of_heat_by_branch": {"1": 20, "2": 22, "3": 19, "4": 5, "5": 2, "6": 2, "7 to 36": 30}, "modes_that_carry_the_most_heat": [{"branch": 1, "at": "q = (1/9, 1/9, 0)", "equivalent_wavevectors": 12, "frequency_cm-1": 57, "speed_km_per_s": 5.3, "lifetime_ps": 56, "percent_of_heat": 3.9}, {"branch": 2, "at": "q = (1/9, 0, 0)", "equivalent_wavevectors": 6, "frequency_cm-1": 40, "speed_km_per_s": 5.2, "lifetime_ps": 98, "percent_of_heat": 3.8}, {"branch": 3, "at": "q = (1/9, 1/9, 0)", "equivalent_wavevectors": 12, "frequency_cm-1": 96, "speed_km_per_s": 8.6, "lifetime_ps": 20, "percent_of_heat": 3.7}, {"branch": 1, "at": "q = (1/9, 0, 0)", "equivalent_wavevectors": 6, "frequency_cm-1": 40, "speed_km_per_s": 5.2, "lifetime_ps": 91, "percent_of_heat": 3.5}, {"branch": 3, "at": "q = (2/9, 1/9, 1/9)", "equivalent_wavevectors": 24, "frequency_cm-1": 164, "speed_km_per_s": 8.2, "lifetime_ps": 12, "percent_of_heat": 2.7}, {"branch": 3, "at": "q = (1/9, 1/9, 1/9)", "equivalent_wavevectors": 8, "frequency_cm-1": 118, "speed_km_per_s": 8.7, "lifetime_ps": 22, "percent_of_heat": 2.4}, {"branch": 3, "at": "q = (1/9, 0, 0)", "equivalent_wavevectors": 6, "frequency_cm-1": 69, "speed_km_per_s": 8.9, "lifetime_ps": 17, "percent_of_heat": 1.9}, {"branch": 3, "at": "q = (2/9, 2/9, 1/9)", "equivalent_wavevectors": 24, "frequency_cm-1": 198, "speed_km_per_s": 7.7, "lifetime_ps": 9.2, "percent_of_heat": 1.8}], "heat_capacity_weighted_anharmonic_linewidth_percent_of_frequency": 0.77, "cubic_forces_at_classical_thermal_displacements_percent_of_harmonic": 19, "four_phonon_percent_of_heat_carrying_phonons_scattering": 7, "tunnelling_percent_of_conductivity": 2}, "ground_state": {"method": "r²SCAN", "program": "dft", "energy_above_hull_meV_per_atom": 121, "magnetic_order": "none"}, "notes_on_the_results": {"notes": ["The conductivity would be 9% higher without four-phonon scattering, and unchanged in the relaxation-time approximation.", "Our own correction for the longest sound waves, which phono3py's mesh samples poorly, gives 8% of the conductivity.", "A separate calculation of its harmonic spectrum, by frozen waves, found no imaginary mode at its own wavevectors."]}, "run_times": {"this_property": ["Drawing of randomly displaced supercells: 1 s on 4 vCPUs (AMD EPYC).", "r²SCAN single point, 16 runs: from 7 s (36 atoms, 24 k-points) to 12 s (60 atoms, 16 k-points) on 16 vCPUs (AMD EPYC), summing to 2.4 min.", "r²SCAN single point, 50 runs: from 7 s (36 atoms, 9 k-points) to 35 s (48 atoms, 12 k-points) on 4 vCPUs, summing to 13 min.", "r²SCAN DFPT permittivity and Born charges with their ground state (12 atoms, 5×5×5 k-mesh, 5×5×5 k-mesh for the density and further k-points of its own for the field's response): 9 s on 4 vCPUs (AMD EPYC).", "phono3py and FourPhonon, phonon Boltzmann transport with three-phonon scattering and randomly sampled four-phonon processes, after a fit of force constants to given forces (12 atoms, 729 three-phonon q-points): 94 s on 16 vCPUs (AMD EPYC).", "Together these used 1.9 vCPU-hours."]}}